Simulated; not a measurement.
{"formula": "BaCu2(PO4)2", "space_group": "P-1", "property": "band gap", "method": {"name": "HSE06, without phonons or spin–orbit coupling", "program": "dft", "known_error": "In our tests on nine magnetic oxides of copper, HSE06's gap was always wider than the measured one, by 1.4 eV on average."}, "notes": ["The least direct gap is taken within one spin.", "HSE06's band edges were sought on its k-mesh, at points where the ground state's bands lie at or near their edges, and where its own levels pointed to a narrower gap. So a place that symmetry doesn't fix is usually taken from those bands, and is only rough.", "Excitations within a partly filled d shell can absorb light far below this gap.", "Coordinates of k are in the reciprocal axes of the conventional cell.", "The remaining notes are on the crystal's structure and ground state.", "r²SCAN can choose the wrong magnetic order, or give one to a crystal that really has none."], "structure": {"cell": {"a": 9.228, "b": 9.326, "c": 10.51, "alpha": 107.01, "beta": 101.34, "gamma": 115.26}, "sites": [["Ba", "2i", 0.2269, 0.2547, 0.0271], ["Ba", "2i", 0.2595, 0.2578, 0.5024], ["Cu", "2i", 0.0137, 0.6611, 0.3051], ["Cu", "2i", 0.1434, 0.7984, 0.8128], ["Cu", "2i", 0.4204, 0.7473, 0.209], ["Cu", "2i", 0.4689, 0.8122, 0.6973], ["P", "2i", 0.21, 0.924, 0.1422], ["P", "2i", 0.2115, 0.9282, 0.6301], ["P", "2i", 0.2903, 0.555, 0.3652], ["P", "2i", 0.3016, 0.5801, 0.8734], ["O", "2i", 0.0681, 0.7918, 0.1678], ["O", "2i", 0.0606, 0.8456, 0.4885], ["O", "2i", 0.1317, 0.9146, 0.9931], ["O", "2i", 0.1459, 0.3643, 0.3014], ["O", "2i", 0.1415, 0.603, 0.84], ["O", "2i", 0.159, 0.9909, 0.7572], ["O", "2i", 0.2258, 0.392, 0.7576], ["O", "2i", 0.2334, 0.6849, 0.3552], ["O", "2i", 0.2451, 0.7867, 0.6593], ["O", "2i", 0.2878, 0.1171, 0.2514], ["O", "2i", 0.3427, 0.5722, 0.0197], ["O", "2i", 0.3775, 0.914, 0.1603], ["O", "2i", 0.3691, 0.0722, 0.6251], ["O", "2i", 0.4143, 0.572, 0.2802], ["O", "2i", 0.3992, 0.6078, 0.522], ["O", "2i", 0.459, 0.7178, 0.8652]], "relaxed_in": "r²SCAN", "starting_structure": "a calculated one from the Materials Project"}, "values": {"band_gap_eV": 3.97, "gap_type": "between opposite spins", "valence_top_at": "zone-boundary point k = (0.5, −0.5, 0.5)", "conduction_bottom_at": "zone-boundary point k = (0.5, −0.5, 0.5)", "least_direct_gap_eV": 3.99, "least_direct_gap_at": "near k = (−0.25, 0.48, 0.11)", "sizes_of_the_largest_moments_within_atomic_spheres_μB": {"Cu": 0.78}}, "ground_state": {"method": "r²SCAN", "program": "dft", "energy_above_hull_meV_per_atom": 18, "band_gap_eV": 1.42, "magnetic_order": "ferrimagnetic"}, "notes_on_the_results": {"notes": ["The valence top is in the spin of the positive moments, and the conduction bottom in the other.", "The remaining notes are on the crystal's structure and ground state.", "Its opposed Cu moments are equal, as in an antiferromagnet, and it counts as ferrimagnetic only because no symmetry relates their sites."]}, "run_times": {"this_property": ["HSE06 single point with band energies (52 atoms, 12 k-points, bands at 7 k-points, spin-polarised): 1.9 min on 32 vCPUs (AMD EPYC)."]}}